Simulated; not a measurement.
{"formula": "Fe2IrPt8", "space_group": "C2/m", "property": "magnetic ground state among collinear orders", "method": {"name": "r²SCAN", "program": "dft", "known_error": "On metals of V to Ni other than oxides and halides in our tests, it told rightly whether a magnet has a net moment or is an antiferromagnet in 82 of 96, made strong magnets' net moments 14% too large on average, and gave moments to 13 of 22 that have no magnetic order. Its competing phases and elements may have used any of our builds. Put on one zero, their energies agreed within 0.13 meV per atom in nine of ten, but about one magnetic run in fifty ended in another state."}, "notes": ["The moments are spins alone, and a site's is that within a sphere whose radius is about 0.4 of its atom's shortest bond.", "A label such as Pt1 counts that element's sites, in the structure's order.", "The values with spin–orbit coupling rest on a further run, with no atom moved and the spins started along c. All the others leave it out.", "Moments that are too large can reverse the polarisation's sign, as they do in iron.", "r²SCAN puts the magnetic metals Cr, Fe and Co too low in energy beside many of their compounds, so one that has been made can seem unstable, most of all where that element is among its competing phases.", "In our tests r²SCAN made most magnetic metals' net moments too large, a few by over half. A weak moment can be several times too large, and even a large one may not be real."], "caution": "Some of these results are doubtful; see the notes after them.", "values": {"magnetic_order": "ferromagnetic", "kind_of_order_is_decided_in_this_method": true, "net_moment_μB_per_formula_unit": 9.24, "magnetisation_T": 0.66, "site_moments_μB": {"Fe": 3.47, "Ir": 0.32, "Pt1": 0.3, "Pt2": 0.28, "Pt3": 0.33, "Pt4": 0.21}, "spin_polarisation_at_fermi_level_percent": -1, "with_spin_orbit": {"sizes_of_spin_moments_μB": {"Fe": 3.45, "Ir": 0.27, "Pt": {"from": 0.19, "to": 0.3}}, "net_spin_moment_μB_per_formula_unit": 8.97}, "without_it_on_the_same_k_points": {"sizes_of_spin_moments_μB": {"Fe": 3.47, "Ir": 0.33, "Pt": {"from": 0.21, "to": 0.33}}, "net_spin_moment_μB_per_formula_unit": 9.26}, "list_of_orders": [{"order": "parallel spins", "energy_meV_per_magnetic_atom": 0}, {"order": "spins opposed in none of the Fe–Fe pairs at 2.89 Å, none at 4.67 Å and all at 6.02 Å", "energy_meV_per_magnetic_atom": 9.9}, {"order": "spins opposed in none of the Fe–Fe pairs at 2.89 Å, half at 4.67 Å and all at 6.02 Å", "energy_meV_per_magnetic_atom": 24}, {"order": "spins opposed in none of the Fe–Fe pairs at 2.89 Å, all at 4.67 Å and none at 6.02 Å", "energy_meV_per_magnetic_atom": 28}, {"order": "spins opposed in all of the Fe–Fe pairs at 2.89 Å, none at 4.67 Å and all at 6.02 Å", "energy_meV_per_magnetic_atom": 45}]}, "structure": {"cell": {"a": 14.014, "b": 3.903, "c": 6.189, "beta": 106.46}, "sites": [["Fe", "4i", 0.2759, 0, 0.3544], ["Ir", "2a", 0, 0, 0], ["Pt", "4i", 0.0977, 0, 0.4548], ["Pt", "4i", 0.1812, 0, 0.9142], ["Pt", "4i", 0.3559, 0, 0.7974], ["Pt", "4i", 0.4529, 0, 0.2693]], "relaxed_in": "r²SCAN", "starting_structure": "a calculated one from the Alexandria database"}, "ground_state": {"method": "r²SCAN", "program": "dft", "energy_above_hull_meV_per_atom": 78}, "notes_on_the_results": {"notes": ["By their coarse meshes of k-points, the list's energies can be several meV off.", "The polarisation is averaged over about 0.1 eV, and is negative since it favours the minority spin.", "This is the lowest state found from 15 collinear starts. The list's distances and energies, per Fe, are from rougher runs with fewer k-points, on the structure relaxed from parallel spins. With the two compared states relaxed and with the full k-points, the best other state lies 8.4 meV per Fe higher. The list leaves out further states, from +39 up."]}}